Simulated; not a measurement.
{"formula": "NbIrGe", "space_group": "F-43m", "property": "electronic permittivity and Born charges", "method": {"name": "HSE06 perturbation theory, with the ions held, on the structure from r²SCAN", "program": "dft", "known_error": "In our tests of HSE06 on 19 crystals without moments, the electronic permittivity was typically 2% from the measured one, and at worst 35% too low."}, "notes": ["The indices and the reflectance, at normal incidence, hold well below the gap and above the vibrations, and the polarisability is by Clausius and Mossotti's relation.", "The structure's stability wasn't tested in HSE06.", "The values leave out spin–orbit coupling.", "The remaining notes are on the crystal's structure and ground state.", "In an intermetallic compound, boride, carbide or silicide of a transition metal, the gap in r²SCAN can be too wide as well as too narrow."], "caution": "Some of these results are doubtful; see the notes after them.", "values": {"electronic_permittivity": 17.2, "refractive_index": 4.14, "principal_refractive_indices": [4.144, 4.144, 4.144], "birefringence": 0.0, "reflectance_below_the_gap": 0.374, "electronic_polarisability_Å3_per_formula_unit": 10.8, "electronic_permittivity_tensor": [[17.2, 0, 0], [0, 17.2, 0], [0, 0, 17.2]], "born_charges_e": [{"site": "Nb", "mean": 4.66}, {"site": "Ir", "mean": -6.37}, {"site": "Ge", "mean": 1.71}]}, "structure": {"cell": {"a": 5.987}, "sites": [["Nb", "4a", 0, 0, 0], ["Ir", "4c", 0.25, 0.25, 0.25], ["Ge", "4b", 0.5, 0.5, 0.5]], "relaxed_in": "r²SCAN", "starting_structure": "a calculated one from the Alexandria database"}, "ground_state": {"method": "r²SCAN", "program": "dft", "energy_above_hull_meV_per_atom": 0, "magnetic_order": "none"}, "notes_on_the_results": {"notes": ["Where the gap without exact exchange is narrow or closed, as it is here, HSE06's electronic permittivity can be far off."]}, "run_times": {"this_property": ["HSE06 single point (3 atoms, 5×5×5 k-mesh): 7 s on 16 vCPUs (Intel Xeon).", "HSE06 DFPT permittivity and Born charges with their ground state (3 atoms, 5×5×5 k-mesh, further k-points of its own for the field's response): 31 s on 16 vCPUs (Intel Xeon).", "Together these used 10 vCPU-minutes."]}}